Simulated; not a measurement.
{"formula": "MgCdSe2", "space_group": "R3m", "property": "point defect", "of": {"defect": "Cd on Mg's site"}, "method": {"name": "HSE06 supercell at one k-point, with the atoms held where r²SCAN+rVV10 left them after a search in PBEsol, and corrected for its size", "program": "VASP 6.6.1, with our DFT code for the band gap and the permittivities, and pydefect 0.10.1 for the correction"}, "notes": ["Charges from +2 to −2 were calculated, in a supercell of 48 atoms whose images lie 11.3 Å apart. There, at one mean-value k-point, away from Γ, VASP relaxed 17 defect structures with PBEsol, and then, with r²SCAN+rVV10, the best at each charge that the defect held. A relaxation stops, often at its first step in the second functional, once it is predicted to gain under 4 meV more in the first or 8 meV in the second, and that gain is counted. One that runs out of steps may have up to 50 meV left. The size correction (after Kumagai and Oba) uses a static permittivity of 7.9 to 8.1 by axis.", "VASP then ran HSE06 on one of the defect's structures and on the perfect cell, with the atoms held. Those are the states that were stable in r²SCAN or might become so, and the hybrid hasn't tested any other charge. The valence-band top is the perfect cell's highest level, moved by r²SCAN's step from its k-point to the true top, and the gap of 2.3 eV is HSE06's by our DFT code.", "An electron that might trap itself beside it wasn't sought. Only the nearest neighbours are listed, so longer bonds may be left out.", "The remaining notes are on the crystal's structure and ground state.", "The gap in r²SCAN+rVV10 is typically 20 to 30% too narrow, by our tests."], "caution": "Some of these results are doubtful; see the notes after them.", "values": {"host_band_gap_eV": 2.31, "stable_charges": [0], "transition_levels": []}, "structure": {"cell": {"a": 4.256, "c": 20.802}, "sites": [["Mg", "3a", 0, 0, 0], ["Cd", "3a", 0, 0, 0.4979], ["Se", "3a", 0, 0, 0.3709], ["Se", "3a", 0, 0, 0.8768]], "relaxed_in": "r²SCAN+rVV10", "starting_structure": "a calculated one from the Alexandria database"}, "ground_state": {"method": "r²SCAN+rVV10", "program": "our DFT code", "energy_above_hull_meV_per_atom": 15, "magnetic_order": "none"}, "notes_on_the_results": {"notes": ["The defect is neutral at every Fermi level, with no level found in the gap. No positive state was found to be stable in the gap. No negative state was found to be stable in the gap.", "Counting from the valence-band top, the study from r²SCAN+rVV10's energies, in the same gap, has no level in the gap.", "At a charge of 0, it has 4 Se at 2.66 Å, where Mg had 4 Se at 2.57 Å.", "Another form of this crystal is 1 meV per atom lower, so this one may be unstable to a distortion that this supercell can't hold."], "on_the_method": {"known_error": "This sort of defect wasn't checked systematically, but donors' levels deeper than 0.1 eV were 0.3 eV from measured ones on average, and anion vacancies' 0.5 eV."}}, "run_times": {"this_property": ["Our DFT code, r²SCAN single point, 2 runs (4 atoms): 6 s (108 k-points) and 9 s (392 k-points) on 4 vCPUs (AMD EPYC).", "Our DFT code, r²SCAN single point with band energies, 3 runs (4 atoms): from 6 s (108 k-points, bands at 3 k-points) to 9 s (108 k-points, bands at 68 k-points) on 4 vCPUs, summing to 21 s.", "Our DFT code, HSE06 single point (4 atoms, 108 k-points): 11 s on 16 vCPUs (Intel Xeon).", "Our DFT code, r²SCAN DFPT Γ-point phonons, permittivity and Born charges with their ground state (4 atoms, 196 k-points, further k-points of its own for the field's response): 69 s on 4 vCPUs (Intel Xeon).", "pydefect, finite-size charge corrections, 14 runs: 1 to 3 s each on 4 vCPUs (AMD EPYC), summing to 24 s.", "Its runs, timed or not, include those on the perfect crystal, and the semilocal search for the defect's structures."]}}